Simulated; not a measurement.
{"formula": "FrCuBr2", "space_group": "P4_2/m", "property": "relaxed structure and formation energy", "method": {"name": "r²SCAN+rVV10", "program": "dft", "known_error": "On compounds with a large volume per atom in our tests, it missed measured formation enthalpies by 0.06 eV per atom and volumes by 1.7% on average."}, "notes": ["The values with spin–orbit coupling rest on a further run, with no atom moved. All the others leave it out.", "The hull is built from a list of measured and predicted phases of these elements, in the same method. Most of those were relaxed by a learned potential and then loosely by DFT, which in a few left the potential's cell as it was.", "The formation energy is relative to bcc Fr (a calculated form, as the solid has never been made), fcc Cu and solid Br₂.", "Nearly all the compounds of Fr from which the hull is built are copies of like elements' compounds, so a missing competing phase is likelier than usual.", "r²SCAN binds monovalent Cu in halides too weakly against divalent Cu and the metal, by 0.3 to 0.5 eV for each Cu atom in our tests against measurement. So it makes the real CuCl, CuBr and CuI unstable, and halides with less Cu too stable.", "Francium has no stable isotope, so this crystal is radioactive.", "r²SCAN+rVV10 puts Cu's and Ag's filled d levels too high, so such a compound's gap is typically 1 to 2 eV too narrow, and can close."], "structure": {"cell": {"a": 8.196, "c": 5.35}, "sites": [["Fr", "2c", 0, 0.5, 0], ["Cu", "2e", 0, 0, 0.25], ["Br", "4j", 0.2259, 0.1205, 0]], "relaxed_in": "r²SCAN+rVV10", "before_relaxation": {"source": "a guess, made by putting other elements into another crystal's structure, with its cell estimated from like compounds, by learned potentials and a fit to DFT's volumes", "space_group": "P4_2/m", "cell": {"a": 8.256, "c": 5.337}, "sites": [["Fr", "2c", 0, 0.5, 0], ["Cu", "2e", 0, 0, 0.25], ["Br", "4j", 0.2271, 0.1262, 0]]}}, "values": {"formation_energy_eV_per_atom": -1.111, "energy_above_hull_meV_per_atom": 75, "band_gap_eV": 2.05, "gap_is_direct": true, "least_direct_gap_eV": 2.05, "density_g_per_cm3": 4.12, "volume_Å3_per_atom": 44.92, "magnetic_order": "none", "formation_energy_with_spin_orbit_eV_per_atom": -1.108, "band_gap_with_spin_orbit_eV": 2.03, "least_direct_gap_with_spin_orbit_eV": 2.03, "dimensions_of_bonding": 3, "is_polar": false, "nearest_neighbours_Å": {"Cu–Br": 2.49, "Fr–Br": 3.62}, "neighbours": {"Fr": "6 Br (2 at 3.62 and 4 at 3.63 Å)", "Cu": "4 Br at 2.49 Å and 2 Cu at 2.67 Å [CuBr₄ tetrahedron, angles 107 to 115°]", "Br": "2 Cu at 2.49 Å (65° apart) and 3 Fr (1 at 3.62 and 2 at 3.63 Å)"}, "lowest_mixture_of_other_formulas": [{"formula": "Fr3Cu2Br5", "space_group": "Pnma", "share_of_atoms": 0.714, "formation_energy_eV_per_atom": -1.348, "structure_is_by_analogy": true}, {"formula": "FrCu2Br4", "space_group": "I4/m", "share_of_atoms": 0.25, "formation_energy_eV_per_atom": -0.89, "structure_is_by_analogy": true}, {"formula": "Cu", "share_of_atoms": 0.036}], "energy_above_that_mixture_meV_per_atom": 75}, "notes_on_the_results": {"notes": ["DFT reaches this structure both by itself and after a learned potential has taken the relaxation's first steps. No distortion of lower symmetry was looked for, except any that an order of spins or orbitals brings, so the crystal may be unstable against one.", "Through its 4 Br, Cu shares edges with 2 Cu. That count leaves out Fr.", "Another structure of this formula, one built by analogy in space group Cmcm, lies 44 meV per atom below the crystal. That structure has a formation energy of −1.155 eV per atom and 30.9 Å³ per atom, and is listed with 8 atoms in its primitive cell. On its own mesh of k-points, that structure's gap is 2.1 eV in r²SCAN+rVV10.", "The relaxed crystal is itself among the listed phases, one built by analogy with a form of CsCuBr₂.", "No moments survive from a start with parallel spins.", "The band gap is direct, at Γ."]}, "run_times": {"relaxation_and_ground_state": ["The learned potential PET-MAD, first guess at the structure, which DFT may not use (8 atoms): 13 s on 4 vCPUs (Intel Xeon).", "r²SCAN+rVV10 single point, 3 runs (8 atoms): from 21 s (16 k-points) to 67 s (36 k-points, spin-polarised) on 4 vCPUs (Intel Xeon), summing to 2.5 min.", "r²SCAN+rVV10 relaxation, 3 runs (8 atoms): from 61 s (24 k-points, 2 steps) to 3.2 min (36 k-points, 13 steps) on 4 vCPUs (Intel Xeon), summing to 5.7 min.", "r²SCAN+rVV10 relaxation (8 atoms, 128 k-points, 2 steps): 32 s on 16 vCPUs (Intel Xeon).", "r²SCAN+rVV10 single point with band energies, 3 runs (8 atoms, 24 k-points): from 27 s (bands at 17 k-points) to 32 s (bands at 42 k-points) on 4 vCPUs (Intel Xeon), summing to 87 s.", "r²SCAN+rVV10+SOC single point with band energies (8 atoms, 16 k-points, bands at 10 k-points): 51 s on 16 vCPUs (Intel Xeon).", "Together these used 62 vCPU-minutes."]}}